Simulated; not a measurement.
{"formula": "KPb2Cl5", "space_group": "Pbam", "property": "the optical frequencies, with the atoms that move in each", "method": {"name": "lattice dynamics at Γ, starting from the crystal as relaxed in revPBE", "program": "our DFT code", "run_in": "revPBE", "as_run": ["Our DFT code calculated the vibrations at Γ by perturbation theory in revPBE, for the relaxed crystal."], "in_general": "The harmonic frequencies at the zone centre of the primitive cell are calculated in the ground state's own method and magnetic order, for a metal or an insulator. They leave out the longitudinal shift, anharmonicity and the rest of the zone, so they can't show that a crystal is stable. Against 15 or more crystals' measurements, r²SCAN's and HSE06's highest frequency was typically 2 or 3% off, more if soft. Our DFT code gives the force constants, or VASP the forces on displaced atoms, from which our own scripts take them. The scripts impose the crystal's symmetry and the acoustic sum rule, and find the modes."}, "notes": ["Our DFT code calculated the vibrations at Γ by perturbation theory in revPBE, for the relaxed crystal."], "caution": "Some of these results are doubtful; see the notes after them.", "structure": {"cell": {"a": 10.193, "b": 12.774, "c": 8.919}, "sites": [["K", "4g", 0.1147, 0.3274, 0], ["Pb", "4e", 0, 0, 0.2374], ["Pb", "4h", 0.078, 0.6601, 0.5], ["Cl", "4f", 0, 0.5, 0.284], ["Cl", "4g", 0.1703, 0.0604, 0], ["Cl", "4h", 0.1623, 0.1017, 0.5], ["Cl", "8i", 0.1227, 0.7938, 0.2334]], "relaxed_in": "revPBE", "starting_structure": "a measured one from the Crystallography Open Database"}, "values": {"lowest_optical_vibration_at_Γ_in_cm⁻¹": 11, "highest_vibration_at_Γ_without_the_longitudinal_shift_in_cm⁻¹": 212}, "notes_on_the_results": {"notes": ["Optical vibrations at Γ in cm⁻¹, each with the element that has the largest share of its kinetic energy: 11 (51% Cl), 19 (74% Pb), 21 (75% Pb), 24 (72% Pb), 24 (83% Pb), 28 (47% Pb), 31 (76% Pb), 31 (63% Pb), 31 (66% Pb), 32 (86% Pb), 32 (58% Cl), 33 (66% Pb), 33 (81% Pb), 34 (44% Pb), 38 (52% Cl), 40 (61% Pb), 41 (49% Cl), 41 (46% Pb), 42 (45% Cl), 45 (75% Cl), 47 (36% Cl), 48 (45% Cl), 48 (55% K), 50 (46% Pb), 52 (60% K), 52 (54% K), 52 (53% Cl), 52 (92% Cl), 53 (57% Cl), 54 (77% K), 56 (82% Cl), 56 (45% K), 59 (58% Cl), 60 (38% K), 60 (60% Cl), 61 (50% K), 63 (43% Cl), 64 (73% K), 65 (66% Cl), 66 (46% K), 66 (53% Cl), 67 (76% Cl), 70 (44% Cl), 71 (89% K), 73 (38% Cl), 73 (74% Cl), 74 (73% Cl), 75 (74% Cl), 80 (66% Pb), 81 (61% Pb), 81 (99% Cl), 82 (84% Cl), 83 (84% Cl), 84 (90% Cl), 84 (90% Cl), 84 (88% Cl), 86 (93% Cl), 87 (96% Cl), 88 (69% Cl), 90 (97% Cl), 98 (94% Cl), 115 (77% Cl), 116 (80% Cl), 121 (80% Cl), 121 (66% Cl), 125 (83% Cl), 125 (89% Cl), 127 (92% Cl), 132 (75% Cl), 132 (91% Cl), 132 (98% Cl), 134 (97% Cl), 136 (98% Cl), 137 (96% Cl), 140 (77% Cl), 141 (93% Cl), 146 (91% Cl), 149 (87% Cl), 149 (91% Cl), 151 (93% Cl), 153 (95% Cl), 154 (90% Cl), 171 (85% Cl), 173 (82% Cl), 173 (88% Cl), 180 (92% Cl), 183 (96% Cl), 186 (98% Cl), 193 (96% Cl), 200 (93% Cl), 204 (91% Cl), 209 (95% Cl), 212 (91% Cl). In a polar crystal these are the transverse frequencies.", "The lowest frequency is too near zero to tell whether the crystal would distort, since for such a vibration a real one under 20 cm⁻¹ can't be told from an imaginary one.", "Each element's frequency in cm⁻¹, if one of its atoms moved in every primitive cell, all in step, with the other atoms held, as a root mean square over sites and directions: K 62, Pb 69 and Cl 118. The root mean square of all the frequencies at Γ, with the three acoustic ones as zero, is 102 cm⁻¹."], "on_the_method": {"caveats": ["The lowest frequency is too near zero to tell whether the crystal would distort, since for such a vibration a real one under 20 cm⁻¹ can't be told from an imaginary one."]}}, "run_times": {"this_calculation": ["Our DFT code, revPBE DFPT Γ-point phonons with their ground state (32 atoms, 12 k-points): 24 min on 16 vCPUs (AMD EPYC)."]}}